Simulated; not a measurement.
{"fragment": "HCOOH", "formula": "CH2O2", "covered_by": "(Cp)*, 3 in the cell, or 1.9 a nm²", "abbreviations": {"Cp": "cyclopentadienyl, C5H5"}, "face": "Ru(0001)", "about": "Part of a network of reactions for the thermal atomic layer deposition of Ru on itself. The slab was cut from the crystal at rev-vdW-DF2's lattice (a = 2.711, c = 4.276 Å), and is 6.4 Å thick, with its lowest 50% of atoms held. In rev-vdW-DF2's tests of this slab with Cl, CO and an adatom, a finer k-mesh than the energies' moved an energy of adsorption by up to 0.01 eV (0.5%), a wider cell (where the site was the same) by 0.01 eV (0.6%), and more held layers by 0.07 eV (3.3%), where the percentages are of those energies' mean size.", "method": "Plane-wave PAW DFT in our DFT code. rev-vdW-DF2 made the structures and vibrations, from starts that learned potentials proposed, and r²SCAN+rVV10, optB88-vdW and RPBE are single points on those structures. optB88-vdW is close kin to rev-vdW-DF2, so their agreement shows little. RPBE has no dispersion, so it binds large fragments too weakly, to the slab and to each other. A star marks what is adsorbed. Energies are electronic, with no zero-point energy unless they say so. PET-MAD ran with D3 dispersion. The slab is Ru100, with its lowest 50 atoms held, in a cell of 1.59 nm² by 25 Å, with a dipole correction. Its k-mesh is 2×2 shifted for structures and 3×3 shifted for energies, which are extrapolated from a Gaussian smearing of 0.2 eV. Each energy had a search for lower electronic states. rev-vdW-DF2's also tested for a magnet, and the other methods have spin only where it found one. In a bond or a structure the slab's atoms are marked (s) and the layer's (l), and z is from the slab's highest atom under the layer alone. Atoms count as bonded within 1.22 times the sum of their covalent radii plus 0.1 Å, and hollows of different stacking aren't told apart. Wavenumbers are with the slab held still, so by the reduced mass the stretch of a bond to one of its atoms is too low, by up to about half where that atom is much the lighter. The layer is held still too, so the stretch of a heavy atom's bond to one of its light atoms can be several times too low. The layer's copies are spectators, and whatever the equation names is added to them. Every structure has that same count, which stay whole on the slab but are arranged anew, and its energy is taken against the layer alone, as its own search arranged it, which needn't be the lowest way. What is added can squeeze the spectators into the rest of a small cell, which can cost more than on a wide face at this coverage. Only a metal atom that is added, bare or in a complex, may bond to spectators, and not if one of its ligands is their like. Any other bond to one counts as another species, and so as another step. Whether such a layer would form, or last at a process's temperature, isn't tested here.", "the_layer_alone_in_rev-vdW-DF2": {"copies_by_their_bonds": {"C to 1 Ru (×5)": 3}}, "known_errors": ["Against 9 binding energies of H, O and small molecules on Ru, Rh and Ir, derived from measurements, the mean absolute error was 0.33 eV (29% of the mean size) in rev-vdW-DF2, 0.49 (43%) in r²SCAN+rVV10, 0.33 (29%) in optB88-vdW and 0.29 (25%) in RPBE. In rev-vdW-DF2, all of them were too strong. RPBE's error is mostly that of NH₃ and two alkanes, which it binds too weakly or not at all. In rev-vdW-DF2, 7 differences between them of over 0.2 eV (0.61 on average) were 25% off, and 100% had the right sign. So rev-vdW-DF2 missed our pass mark (0.2 eV and 25%, with differences under 50% off and 85% right in sign). Trends between faces are barely tested. No measured case had a halogen, a precursor or a large ligand, or was on Mo or a compound.", "That check is of clean faces. Among spectators only two values were checked, water's binding among O on Ru and CO's barrier to burning among O on Rh (with 0.44 of a layer, against the measured 0.5), and the mean absolute error was 0.18 eV (20% of the mean size) in rev-vdW-DF2, 0.33 (37%) in r²SCAN+rVV10, 0.18 (21%) in optB88-vdW and 0.27 (30%) in RPBE. These are too few for a pass.", "A lower arrangement may exist. A fragment that is no step's reactant has seldom had such a start.", "Of 161 random states and tops on covered faces, a search twice as long from another seed found one lower by over 0.1 eV for 29 (18%), by 1.12 eV at most, and only a higher one for 25. It found one for 1 of the 2 that had none.", "In 14 random cases with no spin in the narrower cells, VASP's r²SCAN+rVV10 gave the saddles' heights over their two ends within 0.008 eV of this program's on average (1.0% of their mean size), and 0.04 eV at worst."], "search": "The learned potential PET-MAD relaxed 56 starts, and then 32 changes to the lowest. Some were set aside, as it broke up (2 starts). Another learned potential relaxed the lowest again. DFT relaxed 4 of the proposed structures.", "reaction": "HCOOH(g) → HCOOH*", "its_energy_eV": {"covered": {"rev-vdW-DF2": -0.74, "optB88-vdW": -0.79, "signs": "differ, but only by RPBE's"}, "clean": {"rev-vdW-DF2": -0.84, "r²SCAN+rVV10": -1.02, "optB88-vdW": -0.86, "RPBE": -0.19}}, "rise_from_the_clean_face_eV": {"rev-vdW-DF2": 0.1, "optB88-vdW": 0.07, "signs": "agree"}, "in_rev-vdW-DF2": {"bonded": "O to 1 Ru", "bonded_on_the_clean_face": "O to 1 Ru", "bonds_to_the_slab_Å": {"O1–Ru(s)": [2.2]}, "own_bonds_Å": {"O1–C2": 1.24, "C2–H3": 1.1, "C2–O4": 1.31, "O4–H5": 1.05}, "bader_charge_e": -0.14, "bader_charges_e": {"O1": -1.14, "C2": 1.55, "H3": 0.08, "O4": -1.11, "H5": 0.48}, "work_function_eV": {"the_layer_alone": 3.97, "with_it": 3.77}, "wavenumbers_cm-1": "71 84 120 158 235 288 658 769 948 1143 1264 1346 1579 2307 2971", "to_the_nearest_spectators_Å": ["O1–H(l) 2.50", "O4–H(l) 2.95", "O4–H(l) 3.31"], "structure_Å": "O1 0.00 0.00 2.17; C2 0.00 -0.85 3.06; H3 -0.03 -0.54 4.12; O4 0.04 -2.15 2.91; H5 0.07 -2.38 1.89; Ru(s) 0.02 -0.22 -0.02; H(l) 2.03 1.46 2.32; H(l) -1.74 -4.48 2.56; H(l) 2.99 -3.63 2.53"}, "notes": ["Some of the clean face's values are from a cell of another width."], "run_times": ["a search for a fragment's layers with the learned potential PET-MAD (180 atoms): 3,117 s on 16 vCPUs (AMD EPYC).", "anneals by molecular dynamics, and relaxations with a learned potential, and not DFT (130 atoms): 112 s on one shared H100.", "relaxations with a learned potential, and not DFT, 2 runs (130 to 135 atoms): 1 s each on one shared H100.", "rev-vdW-DF2 relaxation of a slab in our DFT code, 8 runs (130 to 135 atoms): 353 to 1,150 s each on 16 vCPUs (AMD EPYC).", "rev-vdW-DF2 single point on a slab in our DFT code, with a search for lower electronic states, 3 runs (130 to 135 atoms): 96 to 1,168 s each on 16 vCPUs (AMD EPYC).", "a search for a fragment's poses with the learned potential PET-MAD (105 atoms): 618 s on 16 vCPUs (AMD EPYC).", "a search for a fragment's poses among spectators with the learned potential PET-MAD (135 atoms): 630 s on 16 vCPUs (AMD EPYC).", "r²SCAN+rVV10 single point on a slab in our DFT code, with a search for lower electronic states, 2 runs (130 to 135 atoms): 478 to 556 s each on 16 vCPUs (AMD EPYC, Intel Xeon).", "optB88-vdW single point on a slab in our DFT code, with a search for lower electronic states, 2 runs (130 to 135 atoms): 99 to 174 s each on 16 vCPUs (AMD EPYC).", "RPBE single point on a slab in our DFT code, with a search for lower electronic states, 2 runs (130 to 135 atoms): 92 to 149 s each on 16 vCPUs (AMD EPYC).", "rev-vdW-DF2 force constants of an adsorbate by finite differences in our DFT code (135 atoms): 1,783 s on 16 vCPUs (AMD EPYC)."]}